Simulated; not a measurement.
{"formula": "SrAl2(SeO3)4", "space_group": "P-1", "property": "refractive index and optical absorption", "method": {"name": "r²SCAN by independent particles, moved to HSE06's gap, without excitons, local fields, phonons or spin–orbit coupling", "program": "dft", "known_error": "In our tests on 54 crystals with direct gaps over 1.2 eV, it missed the refractive index measured below the gap by 3% on average, while Abbe numbers were about a quarter too high, and absorption near the edge was often only half the measured."}, "notes": ["Local fields, which are strong in a molecule or a molecular ion, would lower the index most along its bonds, and can halve the birefringence.", "Coordinates of k are in the reciprocal axes of the conventional cell.", "The remaining notes are on the crystal's structure and ground state.", "The gap in r²SCAN is typically 20 to 30% too narrow, by our tests."], "values": {"refractive_index_at_long_wavelengths": 1.83, "electronic_permittivity": 3.34, "refractive_index_at_589_nm": 1.86, "refractive_index_at_589_nm_by_polarisation": {"at 21° from b": 1.77, "at 17° from c": 1.88, "along a": 1.92}, "birefringence_at_long_wavelengths": 0.132, "birefringence_at_589_nm": 0.142, "abbe_number": 42, "onset_of_direct_absorption_at_1_per_μm_eV": 5.75, "onset_above_band_gap_eV": 0.09, "onset_of_direct_absorption_at_10_per_μm_eV": 5.9, "direct_absorption_at_589_nm_per_μm": 0, "efficiency_of_an_ideal_solar_cell_0.5_μm_thick_by_direct_absorption_percent": 0.0}, "structure": {"cell": {"a": 5.09, "b": 6.76, "c": 14.757, "alpha": 86.27, "beta": 89.43, "gamma": 84.67}, "sites": [["Sr", "2i", 0.0736, 0.0087, 0.2511], ["Al", "1a", 0, 0, 0], ["Al", "1b", 0, 0, 0.5], ["Al", "2i", 0.4661, 0.4981, 0.2489], ["Se", "2i", 0.0304, 0.5566, 0.6219], ["Se", "2i", 0.0368, 0.4441, 0.8798], ["Se", "2i", 0.4627, 0.2024, 0.5828], ["Se", "2i", 0.4863, 0.2005, 0.0809], ["O", "2i", 0.0036, 0.2738, 0.9668], ["O", "2i", 0.0639, 0.7227, 0.5331], ["O", "2i", 0.134, 0.6468, 0.2068], ["O", "2i", 0.2037, 0.0622, 0.6003], ["O", "2i", 0.2044, 0.6474, 0.7076], ["O", "2i", 0.2139, 0.9281, 0.897], ["O", "2i", 0.2863, 0.3812, 0.3471], ["O", "2i", 0.2872, 0.9828, 0.4192], ["O", "2i", 0.293, 0.008, 0.078], ["O", "2i", 0.359, 0.3923, 0.8517], ["O", "2i", 0.4021, 0.2612, 0.1894], ["O", "2i", 0.4997, 0.7415, 0.3072]], "relaxed_in": "r²SCAN", "starting_structure": "a guess, made by putting other elements into another crystal's structure, and relaxing or resizing it with learned potentials"}, "ground_state": {"method": "r²SCAN", "program": "dft", "energy_above_hull_meV_per_atom": 0, "magnetic_order": "none"}, "notes_on_the_results": {"notes": ["Every transition is moved up by 1.02 eV, which makes the least direct gap 5.73 eV, as in HSE06. The band gap in HSE06 is 5.66 eV, and without phonons nothing is absorbed between the two.", "The transition across r²SCAN's least direct gap, at a point near k = (−0.21, 0.4, 0.46), is weak: its Kane energy 2|p|²/m is 0.14 eV, as a mean over polarisations. The first transition at that point whose mean Kane energy is 1 eV or more lies 0.65 eV higher.", "Some polarisation reaches 1 per μm at 5.73 eV, and at 5.92 eV all of them do, a spread of 0.19 eV. The first polarisation lies at 39° from c and the last at 44° from b, 88° apart.", "Up to 13 eV, the mean ε₂, smoothed by 0.1 eV, has peaks of 3.9 at 7.7 eV and 3.8 at 9.2 eV.", "The onsets share the error of HSE06's gap. In our tests on crystals other than halides to which it gave 4 to 6 eV, HSE06 missed 14 measured band gaps by 0.4 eV on average, nearly always too narrow, and 28 edges of absorption by as much, either way."]}, "run_times": {"this_property": ["HSE06 single point with band energies (38 atoms, 12 k-points, bands at 8 k-points): 55 s on 16 vCPUs (AMD EPYC).", "r²SCAN single point with independent-particle optics (38 atoms, 32 k-points, 272 bands, k·p interpolation between the k-points): 56 s on 16 vCPUs (AMD EPYC).", "r²SCAN single point with independent-particle optics (38 atoms, 32 k-points, 1 k-point for the optics, 80 empty bands): 27 s on 16 vCPUs (AMD EPYC).", "Together these used 37 vCPU-minutes."]}}